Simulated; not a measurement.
{"formula": "Y2Ru2Ge", "space_group": "C2/c", "property": "optical response and colour of a metal", "method": {"name": "r²SCAN", "program": "dft", "known_error": "In our tests on 21 metals, its reflectance near 633 nm missed the measured one by 4 percentage points in the median, but by 19 to 28 in copper, TiN and AuAl₂, and in an earlier test by 38 in VN."}, "notes": ["The spectrum is that of independent particles, without local fields or spin–orbit coupling. The free electrons' damping isn't calculated, but taken as 0.1 eV. The transitions between bands are smeared by 0.1 eV, and their lifetimes, which would smooth peaks and dips, are left out.", "A reflectance is a flat surface's at normal incidence, and the colour is that of its mirror reflection in daylight. They and ε are means over polarisations. The film is free-standing and has that mean ε, and the sunlight is AM1.5G. The sphere is far smaller than the wavelength, and a value for a range is a mean over photon energy.", "The lowest plasmon is taken as the first energy at which ε₁ rises through zero with an ε₂ under 2, or under 5 if that zero is sharp. The strongest peak of energy loss can lie far higher. Over 8 eV ε₁ often grazes zero, so the plasmon can be many eV wide, and another zero could have counted. Its energy hasn't been tested against measurement."], "values": {"unscreened_plasma_energy_of_free_electrons_eV": 1.74, "least_unscreened_plasma_energy_over_polarisations_eV": 1.42, "polarisation_of_plasmon_and_onset": "in the direction in which the crystal conducts best", "lowest_plasmon_eV": 13.91, "interband_onset_eV": null, "reflectance_percent": {"450 nm": 53, "550 nm": 53, "633 nm": 55, "650 nm": 55}, "permittivity_at_633_nm": {"ε1": 4.0, "ε2": 25}, "interband_ε2": {"0.5 eV": 43, "0.75 eV": 41, "1 eV": 37, "1.25 eV": 30, "1.5 eV": 28, "2 eV": 24, "3 eV": 18, "5 eV": 8.5}, "colour_CIELAB": {"L*": 78, "a*": 1, "b*": 0, "C*": 1}, "sunlight_absorbed_by_an_opaque_piece_percent": 44, "daylight_through_a_10_nm_film_percent": 20, "width_of_hyperbolic_range_eV": 0.0, "absorption_of_a_small_sphere_in_water_um2_per_um3": {"400 to 700 nm": 12, "700 to 1350 nm": 4.0}, "mean_interband_ε2_from_800_to_2500_nm": 36}, "structure": {"cell": {"a": 9.867, "b": 5.462, "c": 7.679, "beta": 103.94}, "sites": [["Y", "8f", 0.1428, 0.1528, 0.1437], ["Ru", "8f", 0.1388, 0.3464, 0.511], ["Ge", "4e", 0, 0.6147, 0.25]], "relaxed_in": "r²SCAN", "starting_structure": "a calculated one from the Alexandria database"}, "ground_state": {"method": "r²SCAN", "program": "dft", "energy_above_hull_meV_per_atom": 60, "magnetic_order": "none"}, "notes_on_the_results": {"notes": ["The free electrons' plasma energy is 1.74 eV (2.1 at 11° from c, 1.7 along b and 1.4 at 25° from a). The plasmon is given for light polarised in the direction in which the crystal conducts best. That polarisation's ε₁ first rises through zero at 0.23 eV, but with an ε₂ of 92 that is too damped to count as a plasmon. The lowest zero that is sharp, or has little loss, is the plasmon at 13.91 eV.", "Up to 8 eV, the mean ε₂ of the transitions between bands has a local peak of 43 at 0.6 eV. For light polarised in the direction in which the crystal conducts best, the ε₂ of the transitions between bands is already over 1 at 0.3 eV, the lowest energy that is looked at, so no onset is given. A clear window, in which it stays under 1 just above the plasmon, is looked for only where the plasmon lies under 5 eV.", "At 633 nm, depending on the polarisation, the reflectance runs from 52 to 57%, a contrast of 6 points by the unrounded values.", "The absorption of a small sphere of it in water has no strong, clear peak between 0.5 and 5 eV, but rises to 57 μm² per μm³ by 5 eV. The sphere's plasmon needs ε₁ near −3.5 and a small ε₂.", "From 2.11 eV to 3.03 eV, ε₁ is negative for one polarisation and positive for another. But to count as hyperbolic it has to be larger in size than ε₂ in both, and no such range is 0.05 eV wide. Within that stretch it comes nearest at 2.71 eV, where ε is −3.1 + 19i nearly perpendicular to the ab plane and 3.6 + 22i along b."]}, "run_times": {"this_property": ["r²SCAN single point with independent-particle optics (10 atoms, 300 k-points, 150-point k-mesh for the optics, 167 bands, k·p interpolation between the k-points): 38 s on 16 vCPUs (AMD EPYC)."]}}